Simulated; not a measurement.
{"formula": "RbCoNpN3", "space_group": "P-1", "property": "magnetic ground state among collinear orders", "method": {"name": "r²SCAN", "program": "dft", "known_error": "On compounds of Ce, Yb and the actinides in our tests, it told rightly whether a magnet has a net moment or is an antiferromagnet in 29 of 41, and gave moments to 30 of 43 that have no magnetic order."}, "notes": ["The moments are spins alone, and a site's is that within a sphere whose radius is about 0.4 of its atom's shortest bond.", "A label such as N3 counts that element's sites, in the structure's order.", "The values with spin–orbit coupling rest on a further run, with no atom moved and the spins started along c. All the others leave it out. A small change in an actinide's spin doesn't show that the coupling matters little.", "A partly filled 5f shell has several states in r²SCAN, and a calculation can end in one that is up to 0.1 eV per atom above the lowest, with another gap and another ranking of the magnetic orders. An order of the 5f electrons can distort a crystal far more here than it really does: in our tests it strained a cubic one by 3.5%.", "The moments on neptunium are the spins alone, without the orbital moment, which opposes the spin and is usually as large or larger. The real moments on neptunium, and their order, may be quite different, or they may vanish.", "The fillings of the 5f orbitals in these states weren't compared, so some of the difference between them may not be a coupling of the spins.", "r²SCAN puts the filled 5f levels of neptunium too high and the empty ones too low, so the real gap may be much wider than r²SCAN's.", "r²SCAN puts the magnetic metals Cr, Fe and Co too low in energy beside many of their compounds, so this crystal's energy above the hull may be too high."], "caution": "Some of these results are doubtful; see the notes after them.", "values": {"magnetic_order": "antiferromagnetic", "kind_of_order_is_decided_in_this_method": true, "net_moment_μB_per_formula_unit": 0.0, "site_moments_μB": {"Co": [1.28, -1.28], "Np": [1.49, -1.49], "N3": [0.04, -0.04]}, "with_spin_orbit": {"sizes_of_spin_moments_μB": {"Co": 1.27, "Np": 1.32}}, "without_it_on_the_same_k_points": {"sizes_of_spin_moments_μB": {"Co": 1.27, "Np": 1.5}}, "list_of_orders": [{"order": "the ground state's order (spins opposed in half of the Co–Co pairs at 2.38 Å, all at 3.47 Å, none of the Co–Np pairs at 3.98 Å, none at 5.41 Å and all at 6.28 Å)", "energy_meV_per_magnetic_atom": -19.6}, {"order": "spins opposed in half of the Co–Co pairs at 2.38 Å, all at 3.47 Å, none of the Co–Np pairs at 3.98 Å, all at 5.41 Å and all at 6.28 Å", "energy_meV_per_magnetic_atom": -18.4}, {"order": "spins opposed in half of the Co–Co pairs at 2.38 Å, all at 3.47 Å, none of the Co–Np pairs at 3.98 Å, all at 5.41 Å and none at 6.28 Å", "energy_meV_per_magnetic_atom": -18.3}, {"order": "parallel spins (0.9 μB on Co)", "energy_meV_per_magnetic_atom": 0}, {"order": "spins opposed in all of the Co–Co pairs at 2.38 Å, none at 3.47 Å, all of the Co–Np pairs at 3.98 Å, none at 5.41 Å and none at 6.28 Å (0.6 μB on Co)", "energy_meV_per_magnetic_atom": 42}, {"order": "Co opposed to Np (spins opposed in none of the Co–Co pairs at 2.38 Å, none at 3.47 Å, all of the Co–Np pairs at 3.98 Å, all at 5.41 Å and all at 6.28 Å)", "energy_meV_per_magnetic_atom": 56}]}, "structure": {"cell": {"a": 3.468, "b": 7.887, "c": 8.205, "alpha": 72.43, "beta": 89.39, "gamma": 87.16}, "sites": [["Rb", "2i", 0.2347, 0.2035, 0.2663], ["Co", "2i", 0.2418, 0.0727, 0.9034], ["Np", "2i", 0.2671, 0.6669, 0.3433], ["N", "2i", 0.1959, 0.1647, 0.6584], ["N", "2i", 0.2683, 0.8489, 0.0596], ["N", "2i", 0.2868, 0.5121, 0.6371]], "relaxed_in": "r²SCAN", "starting_structure": "a calculated one from the Alexandria database"}, "ground_state": {"method": "r²SCAN", "program": "dft", "energy_above_hull_meV_per_atom": 42}, "notes_on_the_results": {"notes": ["By their coarse meshes of k-points, the list's energies can be several meV off.", "The crystal's relaxation began in space group P2_1/m with 12 atoms in the primitive cell, and didn't keep that symmetry.", "Spins are parallel out to 2.38 Å, and opposed in all of the Co–Co pairs at 2.41 Å and in none of the Co–Np pairs at 2.94 Å. The spins form (111) layers 1.6 Å apart, two up and two down. The pairs that N bridges at over 140° are Co–N–Np at 4.04 Å (150°), all parallel.", "This is the lowest state found from 32 collinear starts. The list's distances and energies, per Co or Np atom, are from rougher runs with fewer k-points, on the structure relaxed from parallel spins. With the two compared states relaxed and with the full k-points, this state lies 40 meV per Co or Np atom below parallel spins. The list leaves out further states, from −17.1 up.", "This order ends lower than in the list, after a relaxation that strains the crystal by up to 2.8% and shifts atoms by up to 0.19 Å."]}}